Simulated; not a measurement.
{"material": "amorphous Hf₄₈Si₃₅Al₁₇ oxide", "family": "amorphous high-κ oxides", "design": {"base": "Hf", "second": "Al", "second_percent": 17, "third": "Si", "third_percent": 35, "fourth": null, "fourth_percent": 0, "nitrogen": 0}, "nominal_atomic_percent": {"Al": 5.83, "Hf": 16.47, "O": 65.69, "Si": 12.01}, "method": "One cell of this glass, which learned potentials quenched from the melt and DFT then relaxed. One cell's values scatter about the glass's. Springs kept the hot anions from pairing. So fast a quench leaves more disorder than a real glass has, and the composition may really crystallise or unmix. VASP then calculated the cells in r²SCAN+rVV10 at one k-point, without spin. A cell counts as relaxed if no force is over 0.15 eV/Å. A learned potential proposes how the ions follow a strain or a field, and directions in which it slides are pinned. That can leave one cell's modulus a fifth too high. The moduli are Voigt's averages, an upper bound. Neighbours are counted within 1.32 times the cation's usual distance to its three nearest anions, and their means are over the cations. The mean bond length averages each kind of bond's median. The formation energy is from the elements' crystals and molecules, whose runs had their own cutoff and k-meshes, with no correction. The electrons' responses are plain r²SCAN's. The spectrum is of independent electrons on a finer mesh, with the empty bands raised by HSE06's shift. Tauc's line is fitted where α is 30,000 to 200,000 per cm, and no gap is given where it ends well below the cells' lowest transitions. The index is at 633 nm, from ε∞ in a finite field, with that spectrum's dispersion.", "check_against_measurements": {"summary": "Against measurements on dense films and bulk glasses of oxides and oxynitrides, this method's mean error, and its root-mean-square error in a change, were: density 1% low and 5% (45 cases); Young's modulus 18% low and 21% (29 cases); index 1% high and 3% (34 cases); dielectric constant κ 3% low and 37% (76 cases); Tauc gap 13% low and 23% (31 cases, and 1 with no value). Over amorphous materials of all sorts, they were 1% high and 2% for 50 bond lengths, and 1% high and 13% for 53 coordination numbers. No formation energy or thermal conductivity was compared.", "properties": {"density": {"bar": "met", "least_change_taken_as_resolved": "12%"}, "Young's modulus": {"bar": "missed, with an error in a change of 21% (23% among films), against a bar of 11% and 64% for predicting no change", "least_change_taken_as_resolved": "26%"}, "refractive index": {"bar": "missed, with an error in a change of 4.1% among films, against a bar of 3.5% and 19% for predicting no change", "least_change_taken_as_resolved": "7%"}, "dielectric constant κ": {"bar": "missed, with an error in a change of 37% (45% among films), against a bar of 15% and 90% for predicting no change", "least_change_taken_as_resolved": "57%"}, "Tauc gap": {"bar": "missed, with an error in a change of 23%, against a bar of 9% and 39% for predicting no change", "least_change_taken_as_resolved": "26%"}, "mean bond length": {"bar": "missed, with an error in a change of 2.7% among films, against a bar of 2% and 22% for predicting no change", "least_change_taken_as_resolved": "4%"}, "mean coordination number": {"bar": "missed, with an error in a change of 13% (15% among films), against a bar of 10% and 69% for predicting no change", "least_change_taken_as_resolved": "17%"}}}, "atoms_in_the_cell": {"Al": 6, "Hf": 17, "O": 67, "Si": 12}, "density_g_per_cm3": 6.304, "youngs_modulus_gpa": 123.398, "mean_coordination": 5.371, "mean_bond_length_angstrom": 1.947, "formation_energy_ev_per_atom": -3.355, "static_dielectric_constant": 12.974, "refractive_index": 1.868, "tauc_gap_ev": 5.743, "bulk_modulus_gpa": 111.607, "shear_modulus_gpa": 46.893, "electronic_dielectric_constant": 3.411, "hse06_gap_between_levels_at_gamma_ev": 5.333, "failures": [], "structure_from_the_learned_potential": {"cubic_cell_side_angstrom": 10.685, "positions_angstrom": {"Al": [[3.746, 0.284, 5.966], [8.488, 8.031, 7.182], [0.558, 9.886, 1.267], [4.424, 3.402, 4.979], [6.342, 9.665, 1.899], [2.474, 2.31, 7.217]], "Hf": [[3.614, 8.928, 0.039], [5.3, 6.991, 8.821], [0.196, 7.599, 5.447], [5.413, 8.456, 5.307], [1.294, 3.998, 4.478], [3.359, 1.365, 2.578], [2.786, 9.111, 3.364], [7.294, 9.566, 9.564], [1.029, 6.647, 1.288], [2.605, 4.754, 9.476], [8.505, 6.959, 0.96], [10.187, 4.529, 7.145], [0.305, 7.23, 8.855], [8.838, 5.087, 4.095], [9.866, 10.611, 8.059], [7.947, 1.711, 0.388], [4.907, 2.042, 9.918]], "O": [[10.445, 3.69, 3.198], [5.485, 1.485, 7.98], [7.672, 5.591, 5.699], [9.951, 0.339, 1.684], [3.859, 5.619, 8.383], [1.68, 7.141, 6.848], [1.215, 3.306, 6.414], [6.528, 5.24, 8.138], [1.912, 10.591, 2.276], [9.302, 7.147, 4.383], [6.373, 8.871, 3.538], [1.188, 8.856, 4.373], [3.625, 2.125, 5.834], [6.283, 2.543, 1.287], [9.692, 5.575, 2.026], [7.459, 0.408, 2.131], [10.109, 6.55, 10.437], [3.353, 5.583, 1.989], [3.071, 2.899, 8.748], [5.769, 4.992, 2.077], [1.966, 6.807, 10.153], [7.495, 8.738, 0.806], [9.708, 1.259, 6.645], [4.584, 9.742, 1.656], [1.03, 4.513, 0.857], [3.514, 0.039, 9.61], [3.82, 10.678, 4.161], [9.868, 9.012, 6.48], [3.67, 1.807, 0.775], [5.453, 8.841, 9.841], [7.528, 3.749, 3.386], [3.308, 4.786, 4.591], [1.53, 6.149, 3.489], [2.171, 2.613, 3.422], [7.441, 8.241, 5.581], [2.519, 8.062, 1.665], [1.512, 9.703, 10.44], [8.863, 9.395, 3.532], [9.116, 1.265, 4.055], [4.971, 2.778, 3.434], [3.404, 9.042, 6.027], [9.668, 6.599, 7.357], [8.875, 4.125, 8.528], [5.559, 4.105, 5.987], [3.662, 8.177, 8.467], [4.781, 6.76, 0.176], [9.18, 3.461, 5.544], [9.364, 8.711, 8.919], [7.517, 5.662, 10.436], [5.468, 10.366, 6.178], [7.612, 10.432, 7.648], [10.668, 5.406, 5.328], [2.578, 0.539, 7.325], [0.856, 5.136, 8.476], [5.392, 6.781, 6.462], [1.425, 9.23, 8.086], [3.977, 7.377, 3.992], [6.304, 0.533, 10.383], [7.076, 7.887, 8.251], [6.895, 3.067, 9.702], [0.715, 0.933, 8.892], [8.812, 0.455, 9.761], [4.308, 4.197, 10.647], [7.652, 6.87, 2.839], [10.494, 8.254, 1.522], [9.32, 3.122, 0.815], [7.213, 1.641, 5.876]], "Si": [[7.514, 4.502, 9.274], [7.971, 8.102, 3.953], [4.644, 5.377, 1.004], [1.998, 10.631, 8.98], [6.193, 3.487, 2.555], [8.779, 1.892, 5.502], [6.48, 0.729, 7.0], [6.308, 5.381, 6.485], [8.907, 0.173, 2.9], [10.335, 4.074, 1.591], [2.615, 8.374, 7.283], [3.161, 6.038, 3.534]]}}, "structure_relaxed_by_dft": {"cubic_cell_side_angstrom": 10.665, "positions_angstrom": {"Al": [[3.749, 0.272, 5.955], [8.467, 8.008, 7.161], [0.555, 9.876, 1.259], [4.405, 3.381, 4.966], [6.32, 9.674, 1.885], [2.459, 2.291, 7.206]], "Hf": [[3.598, 8.904, 0.038], [5.281, 6.983, 8.808], [0.189, 7.566, 5.441], [5.399, 8.439, 5.288], [1.29, 3.974, 4.47], [3.367, 1.349, 2.565], [2.77, 9.095, 3.371], [7.288, 9.537, 9.542], [1.031, 6.636, 1.291], [2.593, 4.733, 9.462], [8.499, 6.963, 0.965], [10.172, 4.523, 7.126], [0.303, 7.212, 8.846], [8.816, 5.078, 4.08], [9.869, 10.573, 8.04], [7.945, 1.698, 0.379], [4.903, 2.026, 9.914]], "O": [[10.429, 3.68, 3.183], [5.49, 1.49, 7.971], [7.664, 5.574, 5.698], [9.926, 0.347, 1.67], [3.839, 5.622, 8.369], [1.669, 7.124, 6.85], [1.212, 3.291, 6.405], [6.499, 5.228, 8.131], [1.898, 10.57, 2.275], [9.28, 7.133, 4.365], [6.358, 8.859, 3.518], [1.179, 8.848, 4.386], [3.618, 2.104, 5.83], [6.257, 2.526, 1.264], [9.674, 5.569, 2.023], [7.442, 0.424, 2.139], [10.09, 6.518, 10.424], [3.33, 5.57, 1.977], [3.059, 2.891, 8.73], [5.744, 4.975, 2.093], [1.965, 6.816, 10.134], [7.483, 8.734, 0.818], [9.701, 1.263, 6.646], [4.56, 9.759, 1.653], [1.04, 4.515, 0.847], [3.522, 0.053, 9.606], [3.835, 10.644, 4.154], [9.843, 8.997, 6.471], [3.63, 1.834, 0.767], [5.446, 8.823, 9.835], [7.527, 3.722, 3.364], [3.296, 4.765, 4.571], [1.52, 6.157, 3.481], [2.176, 2.585, 3.432], [7.421, 8.221, 5.568], [2.507, 8.056, 1.668], [1.515, 9.694, 10.419], [8.85, 9.376, 3.521], [9.124, 1.261, 4.051], [4.963, 2.752, 3.427], [3.399, 9.018, 6.011], [9.659, 6.593, 7.322], [8.863, 4.15, 8.517], [5.538, 4.102, 5.961], [3.649, 8.182, 8.46], [4.757, 6.756, 0.182], [9.174, 3.459, 5.525], [9.341, 8.681, 8.913], [7.489, 5.663, 10.424], [5.468, 10.337, 6.174], [7.614, 10.411, 7.634], [10.653, 5.394, 5.308], [2.591, 0.52, 7.319], [0.859, 5.134, 8.462], [5.38, 6.774, 6.452], [1.406, 9.221, 8.074], [3.979, 7.358, 3.977], [6.301, 0.52, 10.375], [7.063, 7.865, 8.232], [6.901, 3.052, 9.681], [0.728, 0.959, 8.871], [8.807, 0.437, 9.744], [4.32, 4.193, 10.616], [7.62, 6.838, 2.837], [10.465, 8.245, 1.505], [9.299, 3.127, 0.799], [7.204, 1.641, 5.857]], "Si": [[7.494, 4.5, 9.263], [7.946, 8.087, 3.938], [4.635, 5.367, 1.005], [2.004, 10.627, 8.971], [6.183, 3.462, 2.544], [8.774, 1.889, 5.493], [6.478, 0.727, 6.985], [6.291, 5.37, 6.478], [8.892, 0.177, 2.897], [10.32, 4.068, 1.578], [2.602, 8.362, 7.271], [3.153, 6.025, 3.526]]}}, "run_times": ["melt and quench on the learned potential PET-MAD-S 1.6 (with VASP's single points, to correct its pressure), 6 runs (99 to 102 atoms): 3,233 to 9,549 s each on 4 vCPUs (AMD EPYC, Intel Xeon).", "r²SCAN+rVV10 relaxation in VASP, 6 runs (99 to 102 atoms): 239 to 411 s each on 16 vCPUs (AMD EPYC, Intel Xeon).", "r²SCAN response to a field in VASP, 4 runs (99 to 102 atoms): 701 to 1,880 s each on 16 vCPUs (AMD EPYC, Intel Xeon).", "r²SCAN+rVV10 force constants in VASP, 4 runs (99 to 102 atoms): 400 to 926 s each on 16 vCPUs (AMD EPYC).", "r²SCAN+rVV10 elastic constants in VASP, 6 runs (99 to 102 atoms): 681 to 2,425 s each on 16 vCPUs (AMD EPYC, Intel Xeon).", "HSE06 levels in VASP, 4 runs (99 to 102 atoms): 122 to 245 s each on 16 vCPUs (AMD EPYC, Intel Xeon).", "r²SCAN optical spectrum in VASP, 4 runs (99 to 102 atoms): 461 to 702 s each on 16 vCPUs (AMD EPYC, Intel Xeon)."]}